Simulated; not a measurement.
{"title": "Selective deposition: binding and first reactions of hexyne [3-hexyne] on Cu₂O(100) with 5.6 bridging OH per nm² (a model of copper's native oxide)", "notation": "A star marks what is bound to the surface. ·H marks a molecule or ligand that has taken up a hydrogen.", "series": [{"series": "Selective deposition: hexyne [3-hexyne] on each surface", "what_changes": "the surface"}, {"series": "Selective deposition: each inhibitor on Cu₂O(100) with 5.6 bridging OH per nm² (a model of copper's native oxide)", "what_changes": "the inhibitor"}], "method": {"slab": "The slab was cut from the bulk crystal, with 4 planes of Cu, and an H on each outer O of both sides, so that every Cu is Cu(I) with two bonds. The whole slab was relaxed, and its lower half then held. Three anneals of 1.5 ps from 550 K in r²SCAN+rVV10 found no lower form. For this record DFT relaxed all but the 56 held atoms of the slab's 120 (Cu₆₄H₁₆O₄₀), in a periodic cell of 11.96 by 11.96 Å at 90° (1.43 nm²) that is 32.5 Å high.", "dft": "Plane-wave PAW DFT, with a cutoff of 540 eV (around which the plane waves fade out), the Γ point alone, Gaussian smearing of 0.01 eV and a dipole correction. Each gas is one molecule in a box, at the same cutoff. Structures were converged on r²SCAN+rVV10's own forces, to 0.03 eV/Å unless a doubt says otherwise, by our optimiser, in which a learned potential only chooses the next point. Each energy is then a single point with a search for lower electronic states, magnetic ones included. The values in HSE06-D3(BJ), optB88-vdW and rev-vdW-DF2 are such single points on r²SCAN+rVV10's structures, and not those methods' own minima or saddles. ωB97M-V was run only where r²SCAN+rVV10 gives the slab a gap of over 1.2 eV in all the states concerned.", "search_for_poses": "Poses of the whole molecule were proposed by the learned potential PET-MAD-S 1.6.0 and another learned potential, from 240 starts and by brief heating. DFT relaxed 7 of the lowest. The bound state is the lowest that stayed whole, of those and of the reactions' own starts, and a lower one may exist.", "search_for_reactions": "The sorts of reaction were chosen by rule, from the molecule's groups and the face's sites. Each was searched with the potential PET-MAD (PET-MAD-S 1.6, learned from r²SCAN without spin), with D3(BJ) added, from many docked starts at a few sites of each kind and from the lowest poses, by climbing from half-made bonds and by driving them. A second search with a learned potential proposed further paths. DFT followed the likeliest paths of the likeliest sorts, going by their tops and by how firmly their products are held. A product is its own path's, and a lower one may lie at another site. A saddle has a negative curvature in DFT, and was followed down on both sides. No barrier was searched for between the gas, the bound state and a path's own start, unless its outcome or doubts say so. A lower path, or another reaction altogether, may exist.", "warnings": "The optimiser's points go through the program's interface for dynamics, which can warn of a trajectory's energy whenever the search jumps to an unrelated structure. A real change of electronic state at a given structure shows against its single point, and is then listed as a doubt.", "states": "All of these are r²SCAN+rVV10's, unless a key names another method. An atom's number is its place in the cell, and a bonded neighbour is any atom within about 1.3 times the sum of the covalent radii, which at a saddle can be a mere contact. Energies count from the surface before the step, with any arriving gas far away. An imaginary wavenumber is from DFT's curvature along a direction that the optimiser's model gave, so its size is a lower limit. A slab's gap and edges are those of the whole thin slab at its k-points, surface states and underside included, so they aren't the material's own. Where a molecule has no bound empty level, its LUMO is a state of its box. The dipole is the whole cell's, and is positive where its positive end is on top. Lists of vibrations hold the other atoms still, and so can give a smaller imaginary one. Positions are those of the molecule and the atoms that hold it, with the vacuum along +z."}, "known_errors": ["This method's transition states missed our check against measurements: r²SCAN+rVV10 put 18 of 19, mostly of small molecules on silicon and metals, lower against the gas than experiments do, and was off by 0.38 eV on average (76% of their mean size, or 3.7 decades in a rate at 250 °C), and rev-vdW-DF2 by 0.30 eV (59%). A second check judged r²SCAN+rVV10's mean errors by pass marks that we fixed beforehand. Its measurements are mostly of small molecules, and its desorptions mostly of weakly bound ones, near 200 K. The 55 free-energy barriers to desorption from metals were 22% off, mostly too high, which passes, but is no better than guessing one value for all (rev-vdW-DF2 was 30% off, mostly too low, and misses). Without Au and Ag r²SCAN+rVV10's error is 32%, which would miss. The 31 on bare oxides and graphite were 18% off, which passes (rev-vdW-DF2 was 29% off, and misses). The 20 prefactors of desorption were 1.5 decades off, mostly too high, which only just passes, but is no better than guessing one value for all. The 16 free-energy barriers to a first reaction on metals were 26% off, mostly too low, which misses (rev-vdW-DF2 was 26% off, mostly too low, and misses). The 14 free-energy barriers to a layer's decomposition on metals were 51% off, mostly too high, which misses, and is no better than guessing one value for all (rev-vdW-DF2 was 50% off, and misses). The worst was four times too high, in a perfect layer that left its fragments no free site, and 3 more layers gave no value. The 10 chances that a precursor reacts at a collision were 4.2 decades off, too high in 8, which misses, and is no better than guessing one value for all (rev-vdW-DF2 was 4.0 decades off, too high in 8, and misses). About half of those references are our estimates from the dose that saturates a face, whereas the calculation is for its best site. The 12 chances that H₂ or CH₄ reacts at a collision with a metal were 1.6 decades off, too high in 12, which passes (rev-vdW-DF2 was 1.0 decades off, too high in 10, and passes). The 43 full layers' densities were 27% off, which misses. On metals the outcome was right for 42 of 43 molecules that react on heating, and 18 of 27 that leave whole, which misses. Another 5 of its slowest cases hadn't ended. No rate was checked for a precursor of Mo, Ru or Hf, on a native oxide, or for any precursor on a layer.", "In r²SCAN+rVV10, 39 bound states moved by 0.02 eV on average (1% of the binding), and by 0.2 eV at most. The tops of 34 fastest reactions moved by 0.11 eV (11% of the barrier): four were lower by 0.1 to 0.5 eV, and three were higher, the worst by 0.8 and 1.2 eV. Once a slower reaction's top fell by 0.5 eV, which made it the fastest. Both searches share their potentials and their rules for sites, so they can miss the same path.", "Outside the rates, energies are electronic ones, extrapolated to no smearing, with no zero-point, thermal or entropy terms and no spin–orbit coupling. They hold for this slab and coverage, and the slab's size wasn't varied for this case.", "The face is one ideal slab, without steps, defects or impurities other than any that its description names, and it carries one such molecule in each cell.", "These are calculated steps on ideal slabs, and no forecast of whether or where a film grows, even where the methods agree. A rule that we built on such steps called 22 of 50 published cases of selective deposition rightly (44%), where always saying “no selectivity” gets 25."], "doubts": ["A real native oxide is disordered, can have Cu(II) at its top, and has the metal beneath it. This slab has none of those, and no Cu that lacks a bond."], "binding": {"value": {"quantity": "adsorption energy, which is negative where it binds. With its sign turned it's the barrier to desorption, if none lies in the way of adsorption", "eV": {"r²SCAN+rVV10": -0.8, "HSE06-D3(BJ)": -0.84, "optB88-vdW": -0.81, "rev-vdW-DF2": -0.64}, "agreement": "The slab's 4 methods with dispersion agree on the sign, and span 0.20 eV, or 25% of r²SCAN+rVV10's value."}, "relaxed_poses_above_the_lowest_in_r²SCAN+rVV10_eV": "0.00 (it reacted), 0.03 (it reacted), 0.09 (it reacted), 0.41, 0.41, 0.43, 0.44. These are the relaxations' own energies, before any search for a lower magnetic state.", "held_by": "no bond or hydrogen bond, going by distances", "shortest_distances_Å": {"its C to the face's H": 2.33}, "states": {"the surface alone": {"bonded_neighbours_Å": {"H118": "O102 0.97"}, "bader_charges_e": {"H118": 0.57}, "gap_eV": {"r²SCAN+rVV10": 1.15, "HSE06-D3(BJ)": 2.39}, "band_edges_from_the_vacuum_eV": {"r²SCAN+rVV10": {"highest_filled": -4.16, "lowest_empty": -3.0}, "HSE06-D3(BJ)": {"highest_filled": -4.9, "lowest_empty": -2.51}}, "dipole_e_Å": 0.01}, "the free molecule": {"bonded_neighbours_Å": {"C121": "H129 1.09, H127 1.09, H128 1.09, C122 1.53", "C123": "C124 1.21, C122 1.45", "C124": "C123 1.21, C125 1.45"}, "bader_charges_e": {"C121": 0.06, "C123": -0.21, "C124": -0.21}, "homo_lumo_gap_eV": {"r²SCAN+rVV10": 5.93, "HSE06-D3(BJ)": 6.21}}, "the bound molecule": {"bonded_neighbours_Å": {"H118": "O102 0.97", "C121": "H128 1.09, H129 1.09, H127 1.09, C122 1.53", "C123": "C124 1.21, C122 1.45", "C124": "C123 1.21, C125 1.46"}, "bader_charges_e": {"H118": 0.58, "C121": 0.06, "C123": -0.23, "C124": -0.23, "sum over the atoms from the gas": 0.01}, "gap_eV": {"r²SCAN+rVV10": 1.15, "HSE06-D3(BJ)": 2.39}, "dipole_e_Å": 0.2}}, "vibrations": {"method": "r²SCAN+rVV10, harmonic, with imaginary wavenumbers written as negative", "moving_atoms": "C6H10", "zero_point_energy_less_the_reactants_eV": 0.02, "wavenumbers_per_cm": [3115, 3111, 3108, 3098, 3030, 3025, 3023, 3019, 2966, 2926, 2297, 1504, 1494, 1494, 1484, 1451, 1449, 1394, 1392, 1346, 1326, 1289, 1277, 1159, 1102, 1097, 1077, 1074, 988, 927, 780, 780, 693, 515, 499, 371, 317, 259, 224, 163, 128, 96, 89, 81, 73, 54, 41, 24]}, "positions_Å": "O102 0.35 8.98 14.99; H118 -0.29 9.09 15.71; C121 1.53 11.06 17.79; C122 0.32 11.72 17.12; C123 -0.86 10.86 17.13; C124 -1.79 10.10 17.17; C125 -2.94 9.21 17.25; C126 -4.23 9.93 17.67; H127 1.30 10.79 18.82; H128 2.38 11.74 17.78; H129 1.81 10.15 17.25; H130 0.58 11.97 16.08; H131 0.08 12.67 17.61; H132 -3.09 8.72 16.27; H133 -2.72 8.40 17.95; H134 -4.09 10.42 18.64; H135 -5.05 9.23 17.76; H136 -4.49 10.70 16.94"}, "reactions": [{"sort": "addition of the face's O–H across its C≡C bond", "equation": "O–H* + hexyne → O–(hexyne·H)*, with one of the face's O pulled off it and onto the C", "outcome": "DFT's search first gave a path at whose start the molecule's C had already bonded to the face. DFT drove that back, to a minimum at about +0.03 eV in r²SCAN+rVV10, and the saddle on that way is the one given. The rest of the path has a saddle 0.67 eV lower in r²SCAN+rVV10, and any doubts or notes on a saddle are that part's. The other proposed paths weren't followed again.", "doubts": ["Some of these results are doubtful; see the notes after them."], "values": [{"quantity": "barrier, from the bound molecule to the highest saddle", "eV": {"r²SCAN+rVV10": 1.24, "HSE06-D3(BJ)": 1.98, "optB88-vdW": 1.41, "rev-vdW-DF2": 1.33}, "agreement": "The slab's 4 methods with dispersion span 0.74 eV, or 60% of r²SCAN+rVV10's value."}, {"quantity": "energy of the highest saddle, from the reactants apart", "eV": {"r²SCAN+rVV10": 0.44, "HSE06-D3(BJ)": 1.14, "optB88-vdW": 0.6, "rev-vdW-DF2": 0.69}, "agreement": "The slab's 4 methods with dispersion agree on the sign, and span 0.70 eV, or 159% of r²SCAN+rVV10's value."}, {"quantity": "reaction energy with all the products on the surface, from the reactants apart", "eV": {"r²SCAN+rVV10": -1.62, "HSE06-D3(BJ)": -1.5, "optB88-vdW": -1.4, "rev-vdW-DF2": -1.33}, "agreement": "The slab's 4 methods with dispersion agree on the sign, and span 0.29 eV, or 18% of r²SCAN+rVV10's value."}], "states": [{"state": "the saddle", "lengths_Å": {"O97–C124": 2.21}, "imaginary_wavenumber_per_cm": 105, "bonded_neighbours_Å": {"O97": "H113 0.97, Cu89 2.00, Cu88 2.12", "C124": "C123 1.31, C125 1.47, Cu89 1.94"}, "bader_charges_e": {"O97": -1.1, "C124": -0.25}, "gap_eV": {"r²SCAN+rVV10": 1.1, "HSE06-D3(BJ)": 2.05}, "dipole_e_Å": 0.14}, {"state": "the path's end", "is": "a minimum", "energy_eV": -1.62, "lengths_Å": {"H113–C123": 1.13, "C124–O97": 1.24, "O97–H113": 2.49}, "bonded_neighbours_Å": {"O97": "C124 1.24", "H113": "C123 1.13, Cu81 1.81", "C123": "H113 1.13, C124 1.48, C122 1.53, Cu89 2.03, Cu81 2.12", "C124": "O97 1.24, C123 1.48, C125 1.52"}, "bader_charges_e": {"O97": -1.24, "H113": -0.01, "C123": -0.28, "C124": 0.94, "sum over the atoms from the gas": 0.76}, "gap_eV": {"r²SCAN+rVV10": 1.13, "HSE06-D3(BJ)": 2.34}, "dipole_e_Å": 0.18, "other_bonds_since_the_reactants": "Cu81–H113, Cu81–C123 and Cu89–C123 formed, and Cu81–O97 and Cu89–O97 parted"}], "vibrations_at_its_top": {"method": "r²SCAN+rVV10, harmonic, with imaginary wavenumbers written as negative", "moving_atoms": "C6H11CuO", "zero_point_energy_less_the_reactants_eV": -0.03, "wavenumbers_per_cm": [3730, 3111, 3098, 3096, 3086, 3029, 3024, 3013, 3010, 2990, 2983, 1669, 1500, 1484, 1482, 1479, 1456, 1434, 1386, 1382, 1326, 1312, 1264, 1258, 1107, 1080, 1066, 1057, 1035, 1001, 901, 836, 808, 782, 766, 601, 536, 478, 463, 367, 330, 292, 272, 260, 232, 214, 185, 176, 156, 140, 102, 94, 82, 72, 60, 40, -131]}, "positions_Å": {"the saddle": "Cu81 3.49 7.37 14.25; Cu88 -0.28 4.43 13.83; Cu89 3.04 4.90 13.86; O97 1.41 4.91 15.02; H113 1.30 5.79 15.38; C121 4.59 7.94 17.44; C122 5.03 6.69 16.70; C123 3.97 6.23 15.69; C124 3.50 5.01 15.74; C125 3.44 3.82 16.61; C126 2.57 4.01 17.85; H127 4.43 8.76 16.73; H128 5.35 8.25 18.15; H129 3.66 7.77 17.98; H130 5.23 5.87 17.41; H131 5.97 6.88 16.17; H132 3.10 2.95 16.03; H133 4.48 3.60 16.88; H134 2.93 4.85 18.45; H135 2.59 3.12 18.47; H136 1.54 4.22 17.56", "the path's end": "Cu81 2.98 7.22 13.72; Cu89 2.92 4.86 13.93; O97 0.65 6.28 15.91; H113 2.92 7.24 15.52; C121 4.56 6.63 17.46; C122 4.30 5.75 16.24; C123 2.99 6.11 15.52; C124 1.72 5.70 16.15; C125 1.74 4.55 17.15; C126 0.41 4.34 17.85; H127 4.63 7.68 17.16; H128 5.50 6.35 17.95; H129 3.76 6.55 18.20; H130 4.33 4.69 16.49; H131 5.14 5.89 15.54; H132 2.08 3.64 16.62; H133 2.53 4.74 17.88; H134 0.14 5.22 18.43; H135 0.47 3.49 18.53; H136 -0.40 4.16 17.14"}, "notes_on_the_results": {"doubts": ["Its top is that of an earlier step, on the one way that DFT traced back from its path's start, and another way might be lower."]}}], "other_sorts_that_were_searched": [{"sort": "scission of one of its C–H bonds", "equation": "hexyne → C₆H₉* + H*, by C–H scission", "outcome": "The potential ranked it behind those above, so DFT didn't follow it."}], "rates": {"about": "Rates are by transition-state theory, from each named method's energies on r²SCAN+rVV10's structures, with a value for each temperature. The spread is the range of the methods' logarithms. rev-vdW-DF2 and optB88-vdW are close kin, so their agreement shows little. Gases are ideal, with their translation, rigid rotation, symmetry number and spin. Calculated vibrations are r²SCAN+rVV10's harmonic ones, of the whole molecule and of the surface's light atoms that it engages. A small imaginary one counts as real, and any under 50 cm⁻¹ is raised to that. Every site is taken to cover 0.2 nm², to match the calculated one, to ignore its neighbours and to trap each molecule that strikes it while it's empty. Desorption follows from that by detailed balance. “At once” marks a constant over kT/h, about 10¹³ s⁻¹, where this theory fails and no spread is given. A reaction's rate is how fast an unreacted site is converted for good, if that were its only reaction. A product can fall back until its by-product leaves, or until a further step uses it up, which is assumed to take a second. Only the time that a site spends unreacted is counted, so a rate can exceed that step's. The rate includes the wait for a molecule, so it can't exceed the collisions, and methods that all reach that limit may still differ on the barrier. Tunnelling, other conformers and a weakly bound molecule's free gliding are left out, so the spread isn't the whole error. These are single steps on an ideal face, and not rates of growth.", "celsius": [150, 250, 350, 450], "gas_pressure_Pa": 10, "log10_collisions_with_a_site_per_second": [4.5, 4.4, 4.4, 4.3], "the_whole_molecule": {"vibrations": "calculated", "entropy_of_adsorption_J_per_mol_K_at_250_C_and_1_bar": -165, "desorption": {"log10_prefactor_per_second_at_250_C": 16.8, "arrhenius_activation_energy_eV_at_250_C": {"r²SCAN+rVV10": 0.7, "rev-vdW-DF2": 0.54, "optB88-vdW": 0.72, "HSE06-D3(BJ)": 0.74}, "log10_rate_constant_per_second": {"r²SCAN+rVV10": [8.4, 10.1, 11.1, 11.9], "rev-vdW-DF2": [10.4, 11.6, 12.5, 13.0], "optB88-vdW": [8.3, 9.9, 11.0, 11.8], "HSE06-D3(BJ)": [7.9, 9.7, 10.8, 11.6], "spread": [2.5, 1.9, 1.7, 1.4]}}, "log10_share_of_sites_taken_if_it_did_not_react": {"r²SCAN+rVV10": [-4.0, -5.7, -6.8, -7.6], "rev-vdW-DF2": [-5.9, -7.2, -8.1, -8.7], "optB88-vdW": [-3.8, -5.5, -6.7, -7.5], "HSE06-D3(BJ)": [-3.5, -5.3, -6.4, -7.3], "spread": [2.4, 1.9, 1.7, 1.4]}}, "reactions": [{"equation": "O–H* + hexyne → O–(hexyne·H)*, with one of the face's O pulled off it and onto the C", "vibrations": "calculated", "over_its_transition_state_from_the_bound_molecule": {"log10_prefactor_per_second_at_250_C": 11.3, "arrhenius_activation_energy_eV_at_250_C": {"r²SCAN+rVV10": 1.19, "rev-vdW-DF2": 1.28, "optB88-vdW": 1.36, "HSE06-D3(BJ)": 1.93}, "log10_rate_constant_per_second": {"r²SCAN+rVV10": [-2.9, -0.2, 1.7, 3.0], "rev-vdW-DF2": [-3.9, -1.0, 1.0, 2.4], "optB88-vdW": [-4.9, -1.8, 0.3, 1.8], "HSE06-D3(BJ)": [-11.7, -7.3, -4.3, -2.1], "spread": [8.8, 7.1, 6.0, 5.1]}}, "log10_reverse_rate_constant_per_second": {"r²SCAN+rVV10": [-10.8, -6.1, -3.0, -0.7], "rev-vdW-DF2": [-10.3, -5.7, -2.6, -0.4], "optB88-vdW": [-9.9, -5.5, -2.4, -0.2], "HSE06-D3(BJ)": [-17.6, -11.7, -7.6, -4.7], "spread": [7.7, 6.2, 5.2, 4.5]}, "log10_chance_that_a_colliding_molecule_reacts_before_it_leaves": {"r²SCAN+rVV10": [-11.4, -10.3, -9.5, -9.0], "rev-vdW-DF2": [-14.3, -12.7, -11.5, -10.8], "optB88-vdW": [-13.2, -11.8, -10.7, -10.2], "HSE06-D3(BJ)": [-19.6, -16.9, -15.1, -13.7], "spread": [8.2, 6.6, 5.6, 4.7]}, "log10_rate_per_site_per_second": {"r²SCAN+rVV10": [-6.9, -5.9, -5.1, -4.6], "rev-vdW-DF2": [-9.9, -8.2, -7.1, -6.4], "optB88-vdW": [-8.7, -7.4, -6.4, -5.9], "HSE06-D3(BJ)": [-15.2, -12.5, -10.7, -9.4], "spread": [8.3, 6.6, 5.6, 4.8]}}]}, "run_times": ["placing of the adsorbate's starts, by geometry alone: 5 s on 4 vCPUs (AMD EPYC).", "relaxations with a learned potential, and not DFT, 2 runs (136 atoms): 1 to 27 s each on one shared H100.", "anneals by molecular dynamics, and relaxations with a learned potential, and not DFT, 2 runs (136 atoms): 46 to 50 s each on one shared H100.", "search for poses with the learned potential PET-MAD-S 1.6.0 and D3 (136 atoms): 1,118 s on 16 vCPUs (Intel Xeon).", "r²SCAN+rVV10 relaxation, with the learned potential PET-MAD choosing the steps, 11 runs (120 to 136 atoms): 53 to 278 s each on 16 vCPUs (AMD EPYC).", "r²SCAN+rVV10 single point, with a search for lower electronic states, 10 runs (120 to 136 atoms): 114 to 804 s each on 16 vCPUs (AMD EPYC, Intel Xeon).", "r²SCAN+rVV10 relaxation of a molecule in the DFT code, with the learned potential PET-MAD choosing the steps (16 atoms): 26 s on 8 vCPUs (AMD EPYC).", "r²SCAN+rVV10 single point of a molecule in the DFT code, with a search for lower electronic states (16 atoms): 35 s on 8 vCPUs (AMD EPYC).", "search for the step's paths with the learned potential PET-MAD and D3(BJ), 2 runs (136 atoms): 3,677 to 4,450 s each on 16 vCPUs (Intel Xeon).", "first guesses at the step's saddles with the learned potential PET-MAD and D3(BJ), 2 runs (136 atoms): 319 to 512 s each on 16 vCPUs (AMD EPYC, Intel Xeon).", "searches for saddles and their ends with a learned potential, and not DFT, 6 runs (136 atoms): 21 to 127 s each on one shared H100.", "turning groups about their bonds, with no energies, 2 runs: 3 to 5 s each on 4 vCPUs (AMD EPYC).", "checks of the proposed structures with the learned potential PET-MAD and D3(BJ), 2 runs (136 atoms): 232 to 953 s each on 8 vCPUs (AMD EPYC).", "r²SCAN+rVV10 search for saddles and their ends in the DFT code, with the learned potential PET-MAD choosing the steps, 2 runs (136 atoms): 2,550 to 2,640 s each on 16 vCPUs (AMD EPYC, Intel Xeon).", "rev-vdW-DF2 single point of a molecule in the DFT code, with a search for lower electronic states (16 atoms): 27 s on 8 vCPUs (AMD EPYC).", "optB88-vdW single point of a molecule in the DFT code, with a search for lower electronic states (16 atoms): 27 s on 8 vCPUs (AMD EPYC).", "HSE06-D3(BJ) single point of a molecule in the DFT code, with a search for lower electronic states (16 atoms): 35 s on 8 vCPUs (AMD EPYC).", "rev-vdW-DF2 single point, with a search for lower electronic states, 3 runs (120 to 136 atoms): 57 to 294 s each on 16 vCPUs (AMD EPYC, Intel Xeon).", "optB88-vdW single point, with a search for lower electronic states, 3 runs (120 to 136 atoms): 74 to 120 s each on 16 vCPUs (AMD EPYC).", "HSE06-D3(BJ) single point, with a search for lower electronic states, 2 runs (120 to 136 atoms): 23 to 26 s each on one H200.", "rev-vdW-DF2 single points on 3 structures in the DFT code, with a search for lower electronic states (136 atoms): 524 s on 16 vCPUs (AMD EPYC).", "optB88-vdW single points on 3 structures in the DFT code, with a search for lower electronic states (136 atoms): 339 s on 16 vCPUs (AMD EPYC).", "HSE06-D3(BJ) single points on 3 structures in the DFT code, with a search for lower electronic states (136 atoms): 75 s on one H200.", "r²SCAN+rVV10 force constants by finite differences in the DFT code, 10 runs (120 to 136 atoms): 225 to 2,428 s each on 16 vCPUs (AMD EPYC, Intel Xeon).", "r²SCAN+rVV10 force constants by finite differences in the DFT code (16 atoms): 436 s on 8 vCPUs (AMD EPYC).", "HSE06-D3(BJ) single point, with a search for lower electronic states (136 atoms): 1,893 s on 16 vCPUs (Intel Xeon)."]}